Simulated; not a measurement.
{"formula": "C4H6N4O4", "space_group": "P-1", "property": "orbital make-up of the electronic states", "method": {"name": "r²SCAN+rVV10, with Löwdin's projections of the states", "program": "our DFT code", "known_error": "In our tests on 61 crystals, our DFT code and VASP agreed within 0.05 eV on a centre and 1 point on a share nine times in ten, but another choice of orbitals often changes a share by 10 to 60% of itself, and typically moves a centre by 0.1 eV, or by 0.3 for an early metal's d and 0.7 for a metal's p."}, "notes": ["Our DFT code projects the states on free atoms' orbitals, made orthogonal by Löwdin's method, and our own script averages over energy, so counts and shares are approximate.", "A shell's centre is the mean energy of the middle 80% of its filled states, over all its element's atoms, and its marks are the means around their 10% and 90% points. Its count includes its share of the bonds, so a formally empty shell has one too.", "Energies are from the valence-band top, and states are counted down to −12 eV. A shell may have gaps between its marks, so its centre is a mean and needn't be a level. Weight in a distant band can pull a mark far out, and the centre too.", "The shares of the highest filled and the lowest empty state are means over any states that are degenerate with them. Those within 0.3 eV can differ, since a flatter band nearby can outweigh that state.", "The rest of the states lies in shells that aren't named, such as most elements' outer s, or in no orbital, as between the atoms.", "The remaining notes are on the crystal's structure and ground state.", "In a crystal of molecules, the gap in r²SCAN+rVV10 was typically 35 to 45% narrower than by G₀W₀ in our tests."], "caution": "Some of these results are doubtful; see the notes after them.", "structure": {"cell": {"a": 6.184, "b": 6.67, "c": 9.141, "alpha": 72.89, "beta": 72.64, "gamma": 71.87}, "sites": [["C", "2i", 0.2301, 0.1251, 0.0637], ["C", "2i", 0.2352, 0.013, 0.2136], ["C", "2i", 0.2514, 0.1227, 0.3193], ["C", "2i", 0.2545, 0.4497, 0.1133], ["H", "2i", 0.2182, 0.0531, 0.9756], ["H", "2i", 0.2272, 0.8462, 0.2504], ["H", "2i", 0.2468, 0.4161, 0.9005], ["H", "2i", 0.2504, 0.8747, 0.5097], ["H", "2i", 0.2578, 0.1195, 0.5422], ["H", "2i", 0.2708, 0.4159, 0.341], ["O", "2i", 0.2447, 0.568, 0.4829], ["O", "2i", 0.2615, 0.5919, 0.7097], ["O", "2i", 0.2581, 0.2838, 0.6769], ["O", "2i", 0.2581, 0.6401, 0.0709], ["N", "2i", 0.2397, 0.3344, 0.016], ["N", "2i", 0.2555, 0.4791, 0.6234], ["N", "2i", 0.2546, 0.0326, 0.4679], ["N", "2i", 0.2627, 0.3327, 0.2647]], "relaxed_in": "r²SCAN+rVV10", "starting_structure": "a measured one from the Crystallography Open Database"}, "values": {"filled_shells": {"C 2p": {"electrons_per_atom": 2.3, "centre_eV": -5.66, "lower_mark_eV": -9.5, "upper_mark_eV": -1.6}, "H 1s": {"electrons_per_atom": 0.5, "centre_eV": -7.09, "lower_mark_eV": -10.2, "upper_mark_eV": -4.5}, "O 2p": {"electrons_per_atom": 4.5, "centre_eV": -3.28, "lower_mark_eV": -8.3, "upper_mark_eV": -0.9}, "N 2p": {"electrons_per_atom": 3.2, "centre_eV": -6.28, "lower_mark_eV": -10.2, "upper_mark_eV": -1.1}}, "shares_within_0.3_eV_of_the_valence_band_top_percent": {"C 2p": 43, "N 2p": 38, "O 2p": 18, "the rest": 1}, "shares_within_0.3_eV_of_the_conduction_band_bottom_percent": {"C 2p": 44, "N 2p": 32, "O 2p": 18, "the rest": 6}, "shares_of_the_highest_filled_state_percent": {"C 2p": 48, "N 2p": 38, "O 2p": 13, "the rest": 1}, "shares_of_the_lowest_empty_state_percent": {"C 2p": 57, "N 2p": 30, "O 2p": 8, "the rest": 5}}, "ground_state": {"method": "r²SCAN+rVV10", "program": "our DFT code", "energy_above_hull_meV_per_atom": 304, "magnetic_order": "none"}, "notes_on_the_results": {"notes": ["What a shell has below the lowest energy that is counted, as in the 2s bands of N, O and F, is left out, so its count can be short. That limit may run through a band here, so the marks and centres of H 1s and N 2p may depend on it.", "The remaining notes are on the crystal's structure and ground state.", "Its volume ends 7% smaller than in the measured structure from which it began. The calculation leaves out thermal and zero-point expansion.", "Another structure of this formula, in space group R-3, made of separate C₂HO₄ and C₂H₅N₄ groups, lies 167 meV per atom below the crystal."]}, "run_times": {"this_property": ["Our DFT code, r²SCAN+rVV10 single point with density of states (36 atoms, 60 k-points, 630-point k-mesh for the density of states): 2.5 min on 16 vCPUs (Intel Xeon)."]}}